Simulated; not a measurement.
{"formula": "C15H15N3OS", "space_group": "P-1", "property": "refractive index and optical absorption", "method": {"name": "r²SCAN+rVV10 by independent particles, moved to HSE06's gap, without excitons, local fields, phonons or spin–orbit coupling", "program": "dft", "known_error": "In our tests on three crystals of molecules or rare-gas atoms the refractive index was 6 to 9% too high, partly because their relaxed cells are denser than the measured ones."}, "notes": ["Local fields, which are strong in a molecule or a molecular ion, would lower the index most along its bonds, and can halve the birefringence, though they hardly changed a carbonate's.", "The onsets rest on HSE06's gap, which is too narrow in such crystals, and leave out excitons, which lower a real edge and so take back much of that error, or reverse it. In our two tests, that gap lay 0.3 and 0.4 eV above the measured edge of absorption.", "Coordinates of k are in the reciprocal axes of the conventional cell.", "The remaining notes are on the crystal's structure and ground state.", "In a crystal of molecules, the gap in r²SCAN+rVV10 was typically 35 to 45% narrower than by G₀W₀ in our tests."], "values": {"refractive_index_at_long_wavelengths": 1.91, "electronic_permittivity": 3.65, "refractive_index_at_589_nm": 2.02, "refractive_index_at_589_nm_by_polarisation": {"at 53° from c": 1.67, "at 47° from c": 2.01, "at 35° from b": 2.32}, "birefringence_at_long_wavelengths": 0.505, "birefringence_at_589_nm": 0.649, "abbe_number": 9.9, "onset_of_direct_absorption_at_1_per_μm_eV": 3.39, "onset_above_band_gap_eV": 0.09, "onset_of_direct_absorption_at_10_per_μm_eV": 3.44, "direct_absorption_at_589_nm_per_μm": 0, "efficiency_of_an_ideal_solar_cell_0.5_μm_thick_by_direct_absorption_percent": 1.7}, "structure": {"cell": {"a": 5.483, "b": 10.448, "c": 12.047, "alpha": 72.72, "beta": 86.05, "gamma": 86.81}, "sites": [["C", "2i", 0.0048, 0.4492, 0.1547], ["C", "2i", 0.0545, 0.6557, 0.2538], ["C", "2i", 0.1332, 0.4345, 0.7064], ["C", "2i", 0.1591, 0.5365, 0.7558], ["C", "2i", 0.1895, 0.5391, 0.1141], ["C", "2i", 0.2192, 0.6456, 0.1602], ["C", "2i", 0.2656, 0.8321, 0.5205], ["C", "2i", 0.2674, 0.9058, 0.599], ["C", "2i", 0.3078, 0.9967, 0.8183], ["C", "2i", 0.3356, 0.1941, 0.3434], ["C", "2i", 0.3383, 0.2667, 0.4232], ["C", "2i", 0.4157, 0.7389, 0.1137], ["C", "2i", 0.4287, 0.2694, 0.9909], ["C", "2i", 0.4625, 0.7463, 0.5085], ["C", "2i", 0.4672, 0.8923, 0.6676], ["H", "2i", 0.0124, 0.6324, 0.8822], ["H", "2i", 0.1096, 0.8412, 0.4679], ["H", "2i", 0.1173, 0.9749, 0.6065], ["H", "2i", 0.2157, 0.8033, 0.2682], ["H", "2i", 0.1804, 0.2033, 0.29], ["H", "2i", 0.1841, 0.3338, 0.4308], ["H", "2i", 0.2271, 0.1045, 0.9308], ["H", "2i", 0.2565, 0.4225, 0.6355], ["H", "2i", 0.306, 0.6056, 0.7242], ["H", "2i", 0.2614, 0.3304, 0.9648], ["H", "2i", 0.3144, 0.5266, 0.0443], ["H", "2i", 0.3465, 0.9977, 0.2505], ["H", "2i", 0.3751, 0.1699, 0.0434], ["H", "2i", 0.4578, 0.6901, 0.4463], ["H", "2i", 0.4749, 0.6886, 0.953], ["O", "2i", 0.0716, 0.751, 0.3067], ["N", "2i", 0.3561, 0.0911, 0.8699], ["N", "2i", 0.4523, 0.8265, 0.1679], ["N", "2i", 0.4833, 0.9722, 0.7428], ["S", "2i", 0.0463, 0.9137, 0.8588]], "relaxed_in": "r²SCAN+rVV10", "starting_structure": "a measured one from the Crystallography Open Database"}, "ground_state": {"method": "r²SCAN+rVV10", "program": "dft", "energy_above_hull_meV_per_atom": 207, "magnetic_order": "none"}, "notes_on_the_results": {"notes": ["Every transition is moved up by 0.75 eV, which makes the least direct gap 3.38 eV, as in HSE06. The band gap in HSE06 is 3.30 eV, and without phonons nothing is absorbed between the two.", "The transition across r²SCAN+rVV10's least direct gap, at the zone-boundary point k = (0.5, 0, 0.5), is weak: its Kane energy 2|p|²/m is 0.25 eV, as a mean over polarisations. The first transition at that point whose mean Kane energy is 1 eV or more lies 0.27 eV higher. But absorption is strong just above that gap, so the transition across the least direct gap doesn't describe the edge.", "Some polarisation reaches 1 per μm at 3.38 eV, and at 3.52 eV all of them do, a spread of 0.14 eV. The first polarisation lies at 40° from c and the last at 54° from a, 84° apart.", "Up to 10 eV, the mean ε₂, smoothed by 0.1 eV, has peaks of 5.6 at 3.7 eV, 3.8 at 6.2 eV and 1.4 at 8.7 eV."]}, "run_times": {"this_property": ["HSE06 single point with band energies (70 atoms, 20 k-points, bands at 6 k-points): 47 s on 32 vCPUs (Intel Xeon).", "r²SCAN+rVV10 single point with independent-particle optics (70 atoms, 30 k-points, 265 bands, k·p interpolation between the k-points): 89 s on 16 vCPUs (Intel Xeon).", "r²SCAN+rVV10 single point with independent-particle optics (70 atoms, 30 k-points, 1 k-point for the optics, 96 empty bands): 51 s on 16 vCPUs (Intel Xeon).", "Together these used 62 vCPU-minutes."]}}